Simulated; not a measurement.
{"formula": "AgGa4Te7", "space_group": "Pmn2_1", "property": "band gap", "method": {"name": "HSE06, without phonons or spin–orbit coupling", "program": "dft", "known_error": "We have no test on such magnets, and in our tests on 44 magnetic insulators of 3d metals HSE06 missed the measured gap by 0.7 eV on average."}, "notes": ["Whether the gap is direct is judged in the zone of the magnetic cell, which is twice as large as the crystal's primitive cell and folds its bands.", "Spin–orbit coupling, which is left out, may narrow or close this gap.", "In our tests on 257 tellurides, it took 0.2 eV off the gap in the median, and up to 0.6.", "HSE06 with spin–orbit coupling isn't set up here for magnets.", "The remaining notes are on the crystal's structure and ground state.", "The ground state's band edges weren't searched for again with spin–orbit coupling, so its gap with that may be too wide. The ground state's two gaps alone don't show whether spin–orbit coupling has inverted the bands.", "r²SCAN+rVV10 can choose the wrong magnetic order, or give one to a crystal that really has none."], "values": {"band_gap_eV": 0.47, "gap_type": "indirect", "least_direct_gap_eV": 0.65, "band_gap_with_spin_orbit_eV": null, "sizes_of_the_largest_moments_within_atomic_spheres_μB": {"Te": 0.17}}, "structure": {"cell": {"a": 15.969, "b": 7.39, "c": 6.993}, "sites": [["Ag", "2a", 0, 0.1685, 0], ["Ga", "4b", 0.1285, 0.672, 0.0856], ["Ga", "4b", 0.2395, 0.8298, 0.5716], ["Te", "2a", 0, 0.8147, 0.9099], ["Te", "4b", 0.1061, 0.6543, 0.4531], ["Te", "4b", 0.1399, 0.355, 0.9149], ["Te", "4b", 0.2336, 0.1686, 0.4492]], "relaxed_in": "r²SCAN+rVV10", "starting_structure": "a calculated one from the Alexandria database"}, "ground_state": {"method": "r²SCAN+rVV10", "program": "dft", "energy_above_hull_meV_per_atom": 105, "band_gap_eV": 0.14, "band_gap_with_spin_orbit_eV": 0.05, "magnetic_order": "antiferromagnetic"}, "run_times": {"this_property": ["HSE06 single point with band energies (48 atoms, 4 k-points, bands at 3 k-points, spin-polarised): 5.8 min on 32 vCPUs (Intel Xeon).", "PBEsol+U single point (48 atoms, 3 k-points, spin-polarised): 57 s on 4 vCPUs (Intel Xeon).", "HSE06 single point (48 atoms, 4 k-points, spin-polarised): 2.0 min on 32 vCPUs (Intel Xeon).", "Together these used 4.2 vCPU-hours."]}}